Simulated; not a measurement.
{"formula": "HfNbMo2", "space_group": "P4/mmm", "property": "plasma frequency and Fermi velocity", "method": {"name": "r²SCAN", "program": "The DFT code and BoltzTraP2 26.3.1", "known_error": "In our tests on 28 metals, its plasma frequencies missed the measured ones by 13% in the median and were mostly too high, most of all in the magnets Fe and FeSn, at 1.7 and 2.6 times the measured."}, "notes": ["BoltzTraP2 interpolated the bands from 256 irreducible k-points. The sums over the Fermi surface are at 300 K, without spin–orbit coupling. The plasma frequency is Drude's, unscreened. All electrons are taken to have one mean free path λ, which isn't calculated. Correlations that make electrons heavier are left out."], "structure": {"cell": {"a": 3.244, "c": 6.612}, "sites": [["Hf", "1a", 0, 0, 0], ["Nb", "1b", 0, 0, 0.5], ["Mo", "2h", 0.5, 0.5, 0.2631]], "relaxed_in": "r²SCAN", "starting_structure": "a calculated one from the Alexandria database"}, "values": {"plasma_frequency_eV": 7.01, "rms_fermi_velocity_1e5_m_per_s": 5.31, "resistivity_times_mean_free_path_1e-16_ohm_m2": 6.1, "lowest_plasma_frequency_eV": 6.99, "highest_plasma_frequency_eV": 7.01, "resistivity_times_mean_free_path_along_best_axis_1e-16_ohm_m2": 6.07, "resistivity_times_mean_free_path_along_worst_axis_1e-16_ohm_m2": 6.14}, "ground_state": {"method": "r²SCAN", "program": "dft", "energy_above_hull_meV_per_atom": 94, "magnetic_order": "none"}, "notes_on_the_results": {"notes": ["The plasma frequency is 7.01 eV in the ab plane and 6.99 along c, with a root mean square of 7.01. On their own k-mesh, these sums have 1.16 states per eV and atom at the Fermi level.", "The resistivity times λ is 6.07 × 10⁻¹⁶ Ω m² in the ab plane and 6.14 along c, with a harmonic mean of 6.10."]}, "run_times": {"this_property": ["r²SCAN single point with band energies, 3 runs (4 atoms, 576 k-points): from 8 s (bands at 108 k-points) to 15 s (bands at 320 k-points) on 4 vCPUs (AMD EPYC), summing to 35 s.", "BoltzTraP2, band interpolation and Boltzmann transport, 2 runs (4 atoms, 6 bands): 9 s (108 irreducible k-points) and 9 s (256 irreducible k-points) on 4 vCPUs (AMD EPYC).", "Together these used 3.5 vCPU-minutes."]}}